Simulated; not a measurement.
{"formula": "Ga2BiAs", "space_group": "P-4m2", "property": "optical response and colour of a metal", "method": {"name": "r²SCAN+rVV10", "program": "dft", "known_error": "In our tests on 21 metals, its reflectance near 633 nm missed the measured one by 4 percentage points in the median, but by 19 to 28 in copper, TiN and AuAl₂, and in an earlier test by 38 in VN."}, "notes": ["The spectrum is that of independent particles, without local fields or spin–orbit coupling. The free electrons' damping isn't calculated, but taken as 0.1 eV. The transitions between bands are smeared by 0.1 eV, and their lifetimes, which would smooth peaks and dips, are left out.", "A reflectance is a flat surface's at normal incidence, and the colour is that of its mirror reflection in daylight. They and ε are means over polarisations. The film is free-standing and has that mean ε, and the sunlight is AM1.5G. The sphere is far smaller than the wavelength, and a value for a range is a mean over photon energy. The dip is the lowest clear local minimum from 390 to 750 nm, and its place is only rough."], "caution": "Some of these results are doubtful; see the notes after them.", "structure": {"cell": {"a": 4.217, "c": 6.018}, "sites": [["Ga", "2g", 0, 0.5, 0.2746], ["Bi", "1a", 0, 0, 0], ["As", "1c", 0.5, 0.5, 0.5]], "relaxed_in": "r²SCAN+rVV10", "starting_structure": "a calculated one from the Materials Project"}, "values": {"unscreened_plasma_energy_of_free_electrons_eV": null, "polarisation_of_plasmon_and_onset": "none, as they are those of the mean ε", "lowest_plasmon_eV": null, "interband_onset_eV": null, "reflectance_percent": {"450 nm": 40, "550 nm": 40, "633 nm": 40, "650 nm": 41}, "permittivity_at_633_nm": {"ε1": 12, "ε2": 12}, "dip_in_reflectance": {"wavelength_nm": 560, "reflectance_percent": 40}, "interband_ε2": {"0.5 eV": 4.3, "0.75 eV": 4.7, "1 eV": 7.5, "1.25 eV": 11, "1.5 eV": 11, "2 eV": 12, "3 eV": 12, "5 eV": 11}, "colour_CIELAB": {"L*": 69, "a*": 0, "b*": 0, "C*": 0}, "sunlight_absorbed_by_an_opaque_piece_percent": 58, "daylight_through_a_10_nm_film_percent": 33, "width_of_hyperbolic_range_eV": 0.0, "absorption_of_a_small_sphere_in_water_um2_per_um3": {"400 to 700 nm": 8.4, "700 to 1350 nm": 2.9}, "mean_interband_ε2_from_800_to_2500_nm": 7.9}, "ground_state": {"method": "r²SCAN+rVV10", "program": "dft", "energy_above_hull_meV_per_atom": 68, "magnetic_order": "none"}, "notes_on_the_results": {"notes": ["In this method it is a semimetal, whose few free carriers depend on how the Fermi level is smeared. Their plasma energy comes out about 0.3 eV (0.4 across c and 0.3 along c), which is too rough to count as a value, and the plasmon gets none either.", "Up to 8 eV, the mean ε₂ of the transitions between bands has a local peak of 28 at 3.8 eV. It is already over 1 at 0.3 eV, the lowest energy that is looked at, so no onset is given.", "At 633 nm, depending on the polarisation, it reflects 39% across c and 44% along c, a contrast of 5 points.", "The absorption of a small sphere of it in water has no strong, clear peak between 0.5 and 5 eV, but rises to 48 μm² per μm³ by 5 eV. The sphere's plasmon needs ε₁ near −3.5 and a small ε₂.", "From 3.79 eV to 3.90 eV, ε₁ is negative for one polarisation and positive for another. But to count as hyperbolic it has to be larger in size than ε₂ in both, and no such range is 0.05 eV wide. Within that stretch it comes nearest at 3.84 eV, where ε is 3.8 + 27i across c and −3.5 + 29i along c.", "The remaining notes are on the crystal's structure and ground state.", "Learned potentials relaxed some other structures of this formula and put them higher, and DFT didn't calculate them, so one may still be lower.", "The ground state's bands, in r²SCAN+rVV10, touch or overlap only slightly, and that functional can close a real gap."]}, "run_times": {"this_property": ["r²SCAN+rVV10 single point with independent-particle optics (4 atoms, 500 k-points, 30 empty bands, k·p interpolation between the k-points): 13 min on 4 vCPUs (AMD EPYC)."]}}